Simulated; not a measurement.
{"series": "Dopants on 3.12% of the Al sites of GaAlAs₂ (3.4×10²⁰ cm⁻³)", "what_changes": "the dopant", "about": "These values are gathered from the members' own records, and the series may have further members that aren't given here. A pair of members is compared in the methods that have both. The methods disagree on it if two put it in opposite orders, each by more than any stated margin, and it's otherwise too close to tell if one is within that margin. Signs are counted likewise. A percentage is null where the mean size is within the margin. Agreement between methods doesn't show that they're right.", "quantities": [{"quantity": "free electrons for each dopant, with holes negative", "methods_and_checks": ["Plane-wave PAW calculations in VASP 6.6.1 (our patched build) of ordered supercells with the undoped lattice, on r²SCAN's structures (with rVV10 in a layered host), with no spin–orbit coupling. Our own script unfolds their bands onto the host's."], "members": [{"member": "Be", "r²SCAN": -1.0, "TASK": -1.0, "LAK": -1.0}, {"member": "C", "note": "In TASK and LAK it has a moment. In LAK other states lie between the host's edges, so the cell's own gap is narrower.", "r²SCAN": 0.0, "TASK": 0.0, "LAK": 0.0}, {"member": "Mg", "r²SCAN": -1.0, "TASK": -1.0, "LAK": -1.0}, {"member": "Si", "r²SCAN": 1.0, "TASK": 1.0, "LAK": 1.0}, {"member": "Zn", "r²SCAN": -1.0, "TASK": -1.0, "LAK": -1.0}, {"member": "Cd", "r²SCAN": -1.0, "TASK": -1.0, "LAK": -1.0}], "agreement": {"margin": 0.15, "all methods": {"on_each_member's_sign": {"agree": 5, "disagree": 0, "too_close_to_tell": 1}, "on_each_pair's_order": {"agree": 9, "disagree": 0, "too_close_to_tell": 6}}, "TASK against r²SCAN": {"on_each_member's_sign": {"agree": 5, "disagree": 0, "too_close_to_tell": 1}, "on_each_pair's_order": {"agree": 9, "disagree": 0, "too_close_to_tell": 6}, "mean_difference": 0.0, "mean_absolute_difference_as_percent_of_the_mean_size": 0.0, "mean_absolute_difference_in_changes_between_members_as_percent_of_their_mean_size": 0.0}, "LAK against r²SCAN": {"on_each_member's_sign": {"agree": 5, "disagree": 0, "too_close_to_tell": 1}, "on_each_pair's_order": {"agree": 9, "disagree": 0, "too_close_to_tell": 6}, "mean_difference": 0.0, "mean_absolute_difference_as_percent_of_the_mean_size": 0.0, "mean_absolute_difference_in_changes_between_members_as_percent_of_their_mean_size": 0.0}}}, {"quantity": "the change in the gap between the host's band edges, at the undoped lattice, in eV", "methods_and_checks": ["Plane-wave PAW calculations in VASP 6.6.1 (our patched build) of ordered supercells with the undoped lattice, on r²SCAN's structures (with rVV10 in a layered host), with no spin–orbit coupling. Our own script unfolds their bands onto the host's. None of these functionals has the carriers' dynamical screening, which narrows a real doped crystal's gap, and only the hybrid has part of their exchange. The gap's narrowing by carriers missed our check: for Si in β-Ga₂O₃ and Zn in GaAs, HSE06 gave only about 12% of that inferred from measurements, and the meta-GGAs about 5%. For 11 isovalent dopants in tetrahedral hosts and In₂O₃, HSE06's change of gap, with the lattice free, always had the measured sign, and a median error of 0.02 eV, or 18% (15 to 34% in the meta-GGAs). It missed our check on the differences between one host's dopants. The array's shape matters. For 147 dopants in two shapes of cell, scaled to one concentration, r²SCAN's change of gap differed by a median of 0.012 eV (28% of it), and for one in ten by over 0.04 eV, or more than its own size. The edges are the host's own, at Γ and at R, and each is the mean of any states that the dopant splits, at one k-point of the cell. Its own states, a split-off one or another valley may lie further into the gap."], "members": [{"member": "Be", "r²SCAN": -0.023, "TASK": -0.025, "LAK": -0.027}, {"member": "C", "note": "In TASK and LAK it has a moment. In LAK other states lie between the host's edges, so the cell's own gap is narrower.", "r²SCAN": -0.043, "TASK": -0.054, "LAK": -0.05}, {"member": "Mg", "r²SCAN": -0.03, "TASK": -0.028, "LAK": -0.033}, {"member": "Si", "r²SCAN": -0.017, "TASK": -0.026, "LAK": -0.022}, {"member": "Zn", "r²SCAN": -0.044, "TASK": -0.048, "LAK": -0.051}, {"member": "Cd", "r²SCAN": -0.077, "TASK": -0.085, "LAK": -0.09}], "agreement": {"margin": 0.01, "all methods": {"on_each_member's_sign": {"agree": 6, "disagree": 0}, "on_each_pair's_order": {"agree": 11, "disagree": 0, "too_close_to_tell": 4}}, "TASK against r²SCAN": {"on_each_member's_sign": {"agree": 6, "disagree": 0}, "on_each_pair's_order": {"agree": 11, "disagree": 0, "too_close_to_tell": 4}, "mean_difference": -0.00533, "mean_absolute_difference_as_percent_of_the_mean_size": 15.4, "mean_absolute_difference_in_changes_between_members_as_percent_of_their_mean_size": 23.9}, "LAK against r²SCAN": {"on_each_member's_sign": {"agree": 6, "disagree": 0}, "on_each_pair's_order": {"agree": 12, "disagree": 0, "too_close_to_tell": 3}, "mean_difference": -0.0065, "mean_absolute_difference_as_percent_of_the_mean_size": 16.7, "mean_absolute_difference_in_changes_between_members_as_percent_of_their_mean_size": 16.2}}}, {"quantity": "the change in the gap once the lattice is free, in eV", "methods_and_checks": ["Plane-wave PAW calculations in VASP 6.6.1 (our patched build) of ordered supercells with the undoped lattice, on r²SCAN's structures (with rVV10 in a layered host), with no spin–orbit coupling. Our own script unfolds their bands onto the host's. None of these functionals has the carriers' dynamical screening, which narrows a real doped crystal's gap, and only the hybrid has part of their exchange. The gap's narrowing by carriers missed our check: for Si in β-Ga₂O₃ and Zn in GaAs, HSE06 gave only about 12% of that inferred from measurements, and the meta-GGAs about 5%. For 11 isovalent dopants in tetrahedral hosts and In₂O₃, HSE06's change of gap, with the lattice free, always had the measured sign, and a median error of 0.02 eV, or 18% (15 to 34% in the meta-GGAs). It missed our check on the differences between one host's dopants. The array's shape matters. For 147 dopants in two shapes of cell, scaled to one concentration, r²SCAN's change of gap differed by a median of 0.012 eV (28% of it), and for one in ten by over 0.04 eV, or more than its own size. The edges are the host's own, at Γ and at R, and each is the mean of any states that the dopant splits, at one k-point of the cell. Its own states, a split-off one or another valley may lie further into the gap. To that is added the undoped host's change of gap, in r²SCAN, under the strain that would free the doped cell."], "members": [{"member": "Be", "r²SCAN": -0.01, "TASK": -0.012, "LAK": -0.015}, {"member": "C", "note": "In TASK and LAK it has a moment. In LAK other states lie between the host's edges, so the cell's own gap is narrower.", "r²SCAN": -0.022, "TASK": -0.033, "LAK": -0.029}, {"member": "Mg", "r²SCAN": -0.038, "TASK": -0.037, "LAK": -0.042}, {"member": "Zn", "r²SCAN": -0.044, "TASK": -0.048, "LAK": -0.051}, {"member": "Cd", "r²SCAN": -0.088, "TASK": -0.096, "LAK": -0.101}], "agreement": {"margin": 0.01, "all methods": {"on_each_member's_sign": {"agree": 4, "disagree": 0, "too_close_to_tell": 1}, "on_each_pair's_order": {"agree": 8, "disagree": 0, "too_close_to_tell": 2}}, "TASK against r²SCAN": {"on_each_member's_sign": {"agree": 4, "disagree": 0, "too_close_to_tell": 1}, "on_each_pair's_order": {"agree": 8, "disagree": 0, "too_close_to_tell": 2}, "mean_difference": -0.0048, "mean_absolute_difference_as_percent_of_the_mean_size": 12.9, "mean_absolute_difference_in_changes_between_members_as_percent_of_their_mean_size": 16.9}, "LAK against r²SCAN": {"on_each_member's_sign": {"agree": 4, "disagree": 0, "too_close_to_tell": 1}, "on_each_pair's_order": {"agree": 9, "disagree": 0, "too_close_to_tell": 1}, "mean_difference": -0.0072, "mean_absolute_difference_as_percent_of_the_mean_size": 17.8, "mean_absolute_difference_in_changes_between_members_as_percent_of_their_mean_size": 11.2}}}, {"quantity": "the Fermi level's depth into the valence band, in eV", "methods_and_checks": ["Plane-wave PAW calculations in VASP 6.6.1 (our patched build) of ordered supercells with the undoped lattice, on r²SCAN's structures (with rVV10 in a layered host), with no spin–orbit coupling. Our own script unfolds their bands onto the host's. The rise of the absorption edge, or of the Fermi level over the valence edge, missed our check: for 10 donors in oxides and GaN, HSE06's was always above the measured one, by a median of 0.24 eV, or 82%, and the meta-GGAs' by 0.23 to 0.29 eV. It had the right order in 39 of the 41 pairs of one lab's samples that differ by over 0.05 eV. Between two shapes of cell, for 120 donors and acceptors in r²SCAN, the dopant's effect on the Fermi level differed by a median of 0.006 eV (2% of its depth), and for one in ten by over 0.04 eV (9%). Its effect on the mass differed by under 4% of the mass for nine in ten."], "members": [{"member": "Be", "r²SCAN": 0.122, "TASK": 0.126, "LAK": 0.12}, {"member": "Mg", "r²SCAN": 0.115, "TASK": 0.118, "LAK": 0.113}, {"member": "Zn", "r²SCAN": 0.118, "TASK": 0.121, "LAK": 0.116}, {"member": "Cd", "r²SCAN": 0.111, "TASK": 0.112, "LAK": 0.106}], "agreement": {"margin": 0.03, "all methods": {"on_each_member's_sign": {"agree": 4, "disagree": 0}, "on_each_pair's_order": {"agree": 0, "disagree": 0, "too_close_to_tell": 6}}, "TASK against r²SCAN": {"on_each_member's_sign": {"agree": 4, "disagree": 0}, "on_each_pair's_order": {"agree": 0, "disagree": 0, "too_close_to_tell": 6}, "mean_difference": 0.00275, "mean_absolute_difference_as_percent_of_the_mean_size": 2.4, "mean_absolute_difference_in_changes_between_members_as_percent_of_their_mean_size": null}, "LAK against r²SCAN": {"on_each_member's_sign": {"agree": 4, "disagree": 0}, "on_each_pair's_order": {"agree": 0, "disagree": 0, "too_close_to_tell": 6}, "mean_difference": -0.00275, "mean_absolute_difference_as_percent_of_the_mean_size": 2.4, "mean_absolute_difference_in_changes_between_members_as_percent_of_their_mean_size": null}}}, {"quantity": "the holes' optical mass, in free electron masses", "methods_and_checks": ["Plane-wave PAW calculations in VASP 6.6.1 (our patched build) of ordered supercells with the undoped lattice, on r²SCAN's structures (with rVV10 in a layered host), with no spin–orbit coupling. Our own script unfolds their bands onto the host's. The masses missed our check against measured plasma energies: for 10 pairs of host and dopant, HSE06's median error was 32%, and the meta-GGAs' 19 to 34%. In HSE06, Mo in In₂O₃ got no mass, and counts as a miss. P in Ge was within 1%, Sn in In₂O₃ about 10% too light, C in GaAs 45% too heavy, and Nb in SrTiO₃ 65% too light. Two labs' masses for Al in ZnO themselves differ by a factor of 1.8. Between two shapes of cell, for 120 donors and acceptors in r²SCAN, the dopant's effect on the Fermi level differed by a median of 0.006 eV (2% of its depth), and for one in ten by over 0.04 eV (9%). Its effect on the mass differed by under 4% of the mass for nine in ten."], "members": [{"member": "Be", "r²SCAN": 0.465, "TASK": 0.462, "LAK": 0.481}, {"member": "Mg", "r²SCAN": 0.488, "TASK": 0.487, "LAK": 0.508}, {"member": "Zn", "r²SCAN": 0.478, "TASK": 0.478, "LAK": 0.5}, {"member": "Cd", "r²SCAN": 0.516, "TASK": 0.523, "LAK": 0.553}], "agreement": {"margin": 0.04, "all methods": {"on_each_member's_sign": {"agree": 4, "disagree": 0}, "on_each_pair's_order": {"agree": 1, "disagree": 0, "too_close_to_tell": 5}}, "TASK against r²SCAN": {"on_each_member's_sign": {"agree": 4, "disagree": 0}, "on_each_pair's_order": {"agree": 1, "disagree": 0, "too_close_to_tell": 5}, "mean_difference": 0.00075, "mean_absolute_difference_as_percent_of_the_mean_size": 0.6, "mean_absolute_difference_in_changes_between_members_as_percent_of_their_mean_size": null}, "LAK against r²SCAN": {"on_each_member's_sign": {"agree": 4, "disagree": 0}, "on_each_pair's_order": {"agree": 1, "disagree": 0, "too_close_to_tell": 5}, "mean_difference": 0.0238, "mean_absolute_difference_as_percent_of_the_mean_size": 4.9, "mean_absolute_difference_in_changes_between_members_as_percent_of_their_mean_size": null}}}, {"quantity": "the holes' optical mass over that of the undoped host's rigid bands with as many, less one, in %", "methods_and_checks": ["Plane-wave PAW calculations in VASP 6.6.1 (our patched build) of ordered supercells with the undoped lattice, on r²SCAN's structures (with rVV10 in a layered host), with no spin–orbit coupling. Our own script unfolds their bands onto the host's. Between two shapes of cell, for 120 donors and acceptors in r²SCAN, the dopant's effect on the Fermi level differed by a median of 0.006 eV (2% of its depth), and for one in ten by over 0.04 eV (9%). Its effect on the mass differed by under 4% of the mass for nine in ten."], "members": [{"member": "Be", "r²SCAN": 1.0, "TASK": 1.0, "LAK": 1.0}, {"member": "Mg", "r²SCAN": 6.0, "TASK": 7.0, "LAK": 7.0}, {"member": "Zn", "r²SCAN": 4.0, "TASK": 5.0, "LAK": 5.0}, {"member": "Cd", "r²SCAN": 12.0, "TASK": 14.0, "LAK": 16.0}], "agreement": {"margin": 8.0, "all methods": {"on_each_member's_sign": {"agree": 1, "disagree": 0, "too_close_to_tell": 3}, "on_each_pair's_order": {"agree": 1, "disagree": 0, "too_close_to_tell": 5}}, "TASK against r²SCAN": {"on_each_member's_sign": {"agree": 1, "disagree": 0, "too_close_to_tell": 3}, "on_each_pair's_order": {"agree": 1, "disagree": 0, "too_close_to_tell": 5}, "mean_difference": 1.0, "mean_absolute_difference_as_percent_of_the_mean_size": null, "mean_absolute_difference_in_changes_between_members_as_percent_of_their_mean_size": null}, "LAK against r²SCAN": {"on_each_member's_sign": {"agree": 1, "disagree": 0, "too_close_to_tell": 3}, "on_each_pair's_order": {"agree": 1, "disagree": 0, "too_close_to_tell": 5}, "mean_difference": 1.5, "mean_absolute_difference_as_percent_of_the_mean_size": null, "mean_absolute_difference_in_changes_between_members_as_percent_of_their_mean_size": null}}}, {"quantity": "the lattice's mean linear strain over the dopants' density, in Å³", "methods_and_checks": ["r²SCAN in VASP 6.6.1 (our patched build): the stress of an ordered supercell, relaxed at the undoped lattice, over the host's stiffness. Against measured lattices, for 17 dopants in Si, Ge, diamond, GaAs, GaSb and two oxides, the median error in the strain over the dopants' density was 0.25 Å³, or 9%, with every sign right, which passed our check. In those oxides, Nb's in SrTiO₃ was 1% too large, and Sn's in In₂O₃ 37% too small. It has no layered host."], "members": [{"member": "Be", "r²SCAN": -3.96}, {"member": "C", "note": "In TASK and LAK it has a moment. In LAK other states lie between the host's edges, so the cell's own gap is narrower.", "r²SCAN": -6.39}, {"member": "Mg", "r²SCAN": 2.33}, {"member": "Zn", "r²SCAN": -0.32}, {"member": "Cd", "r²SCAN": 3.1}]}, {"quantity": "the scattering potential for holes, in eV Å³", "methods_and_checks": ["Plane-wave PAW calculations in VASP 6.6.1 (our patched build) of ordered supercells with the undoped lattice, on r²SCAN's structures (with rVV10 in a layered host), with no spin–orbit coupling. Our own script unfolds their bands onto the host's. The array folds host states near the valence edge onto each other, and the dopant's self-consistent potential mixes them. The scattering potential is the root-mean-square matrix element between those that first become nearly level, about 0.17 eV from the edge and 0.48 Å⁻¹ apart, times the cell's volume. Where a second band is nearly level at the same wavevector, the mean includes the element with it too, which may be zero by symmetry. In the Born approximation the rate of scattering between them goes as its square. It isn't a mobility, and says nothing of scattering between other states. It's left out where the dopant mixes them strongly with further levels. It hasn't been checked against measurements."], "members": [{"member": "Be", "r²SCAN": 35.0, "TASK": 37.0, "LAK": 35.0}, {"member": "Mg", "r²SCAN": 45.0, "TASK": 44.0, "LAK": 42.0}, {"member": "Zn", "r²SCAN": 52.0, "TASK": 53.0, "LAK": 51.0}], "agreement": {"margin": 10.0, "all methods": {"on_each_member's_sign": {"agree": 3, "disagree": 0}, "on_each_pair's_order": {"agree": 1, "disagree": 0, "too_close_to_tell": 2}}, "TASK against r²SCAN": {"on_each_member's_sign": {"agree": 3, "disagree": 0}, "on_each_pair's_order": {"agree": 1, "disagree": 0, "too_close_to_tell": 2}, "mean_difference": 0.667, "mean_absolute_difference_as_percent_of_the_mean_size": 3.0, "mean_absolute_difference_in_changes_between_members_as_percent_of_their_mean_size": 17.6}, "LAK against r²SCAN": {"on_each_member's_sign": {"agree": 3, "disagree": 0}, "on_each_pair's_order": {"agree": 1, "disagree": 0, "too_close_to_tell": 2}, "mean_difference": -1.33, "mean_absolute_difference_as_percent_of_the_mean_size": 3.0, "mean_absolute_difference_in_changes_between_members_as_percent_of_their_mean_size": 17.6}}}]}